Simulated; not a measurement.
{"formula": "Sr2Pt4Zn3Ge", "space_group": "P-4m2", "property": "Bader charges", "method": {"name": "r²SCAN, with Bader's analysis of the density", "program": "our DFT code", "known_error": "In our tests on over 100 crystals, our DFT code's and VASP's mean charges of an element differed by 0.01 e in the median, and by about 0.3 e at most, in perchlorates, where our DFT code's match a calculation with all the electrons."}, "notes": ["Sites are numbered by element in the order of the structure's list, and are given only where an element's atoms differ by 0.05 e or more.", "A Bader charge is not an oxidation state: in a salt it's usually smaller, and in an alloy it also counts how the atoms share the space.", "Our own script averages the atoms' charges, and gives any maximum of the density on a bond between two like atoms of a non-metal or metalloid to those atoms.", "Electrons between the atoms, as in an electride, count as an atom's unless the density has a maximum there.", "The values leave out spin–orbit coupling."], "values": {"mean_charges_e": {"Sr": 1.44, "Pt": -1.09, "Zn": 0.38, "Ge": 0.32}, "charges_of_unlike_sites_e": {"Pt1": -0.88, "Pt2": -0.88, "Pt3": -1.29, "Zn1": 0.44, "Zn2": 0.35}, "mean_basin_volumes_Å3": {"Sr": 17.8, "Pt": 25.3, "Zn": 13.8, "Ge": 16.8}}, "structure": {"cell": {"a": 4.368, "c": 10.224}, "sites": [["Sr", "2g", 0, 0.5, 0.2421], ["Pt", "1a", 0, 0, 0], ["Pt", "1b", 0.5, 0.5, 0], ["Pt", "2g", 0, 0.5, 0.6222], ["Zn", "1c", 0.5, 0.5, 0.5], ["Zn", "2g", 0, 0.5, 0.8704], ["Ge", "1d", 0, 0, 0.5]], "relaxed_in": "r²SCAN", "starting_structure": "a calculated one from the Alexandria database"}, "ground_state": {"method": "r²SCAN", "program": "our DFT code", "energy_above_hull_meV_per_atom": 50, "magnetic_order": "none"}, "run_times": {"this_property": ["Our DFT code, r²SCAN single point with Bader charges (10 atoms, 432 k-points): 42 s on 4 vCPUs (AMD EPYC)."]}}